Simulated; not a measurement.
{"material": "amorphous La₂Si₂O₇", "defect": "S in place of O", "method": "These results are calculated by density functional theory, in the hybrid HSE06 unless a key names another functional. The film is modelled by 6 periodic cells, with no surface, which were chosen from 8 for a low energy, a wide gap and few dangling bonds. First the learned potential PET-MAD-S 1.6 quenched them from the melt at about 70 K/ps, with springs to keep hot anions from pairing. r²SCAN then aged each by keeping whichever of over 100 local disturbances lowered it, and r²SCAN+rVV10 relaxed it to zero stress. Plain r²SCAN then relaxed its atoms once more. Each site is a random O atom of a cell. The film only relaxes about the defect, and isn't melted or annealed with it, so an impurity that was there during growth may be bonded otherwise. Our plane-wave PAW DFT code relaxed each charge at fixed volume and spin, first in r²SCAN (500 eV) from distorted starts and from the neighbouring charges' structures, and then in HSE06 (450 eV) from the best of those, at Γ. Spin–orbit coupling and zero-point motion are left out. Charged cells have Kumagai and Oba's correction, and vertical levels that of Gake et al., both in our own code, with the film's dielectric constants from perturbation theory in r²SCAN, at Γ in one to three of its cells.", "known_error": "In our tests, mostly on vacancies, H and main-group guests in oxides and nitrides, a site's thermodynamic level in HSE06 moved by 0.05 eV in VASP at the same structures (root mean square), by 0.2 in a cell four times as large, and by 0.2 with 60% more starts, which moved a mean of six sites by 0.1. Most hardly moved, and a few by 1 eV or more. Those starts moved HSE06's vertical levels by 0.4 eV, and formation energies in both HSE06 and r²SCAN by 0.2, apart from two sites in Si₃N₄. Where we compared them, HSE06's gaps of such cells lay from about 1.5 eV under measured ones (SiO₂ and AlN) to about 1 over (Nb₂O₅), so whether a level near an edge is in a real film's gap isn't settled.", "check_against_measurements": "In HSE06, eleven vertical levels in amorphous oxides were 0.9 eV from measured absorption, photoemission and detrapping energies (root mean square), which misses our bar of 0.6, though an absorption also has the attraction that these leave out. The error in a change was 1.2 eV, against 2.1 for predicting none. HSE06's thermodynamic levels in two silicate glasses failed against redox potentials in melts: under 80% of pairs were in order, and changes were worse than predicting none. A melt compensates each charge and these cells don't, and the errors follow the defect's charge, by about 1 eV for each unit.", "definitions": "A level is the Fermi level at which two relaxed charges are equal in energy, whatever barrier lies between them. A vertical level keeps the atoms of its first charge, and has no attraction between electron and hole. Each method's edges are its own highest filled and lowest empty levels of the same cell with nothing added. They can be tail states, and they and the film's own traps can lie on the miscoordinated atoms that a fast quench leaves. U is the level at which a charge gains an electron less that at which it loses one. It is given only at sites where every carrier is on or beside the defect, so its mean needn't be the difference of the mean levels. A carrier counts as spread if under about half of it lies in a sphere of 15 atoms' volume. So small a cell can't hold a shallow, hydrogen-like state. A state with no unpaired electron is spin-restricted. Each method has its own state of each charge, which is the lowest that it found, except that one with a spread carrier has to be 0.7 eV lower to count, and one with a carrier trapped elsewhere 0.5 eV. Charges that weren't tried can be lower, as the film itself can trap further carriers. A bond is any contact within 0.45 Å of the covalent radii's sum that no third atom bridges at over 80°. Formation energies have the Fermi level at the method's own valence edge, and exchange atoms with orthorhombic S₈ and O₂ molecules. They leave out what the glass itself gained, where undoing the defect shows a gain. An atom's spin or share is that in its Voronoi cell.", "charges_tried": ["+2", "+1", "0", "−1"], "site": "2 of 6", "place_angstrom": [4.22, 6.35, 10.51], "bonds_of_the_O_that_was_there_in_r2scan": "Si at 1.64, La at 2.58, La at 2.63, La at 2.71 Å", "the_host_cells_atoms_by_number_of_bonds_in_r2scan": {"La": {"6": 3, "7": 6, "8": 11}, "O": {"2": 3, "3": 46, "4": 21}, "Si": {"4": 20}}, "structure_before_relaxing_made_from_the_r2scan_host": {"lattice_angstrom": [[11.827, -0.189, -0.436], [-0.199, 11.083, 0.387], [-0.418, 0.364, 11.994]], "positions_angstrom": {"La1": [1.03, 6.84, 3.81], "La2": [10.43, 5.67, 6.01], "La3": [8.43, 5.66, 9.57], "La4": [3.99, 1.27, 1.88], "La5": [2.91, 9.39, 6.31], "La6": [5.82, 4.3, 0.14], "La7": [7.05, 10.59, 5.03], "La8": [8.84, 6.11, 2.24], "La9": [1.8, 6.75, 9.69], "La10": [2.69, 10.22, 9.88], "La11": [7.77, 9.98, 1.3], "La12": [11.55, 1.12, 1.29], "La13": [2.99, 3.25, 8.86], "La14": [9.23, 2.0, 6.92], "La15": [5.1, 6.84, 8.0], "La16": [2.03, 3.06, 4.61], "La17": [10.99, 10.38, 5.57], "La18": [5.8, 3.87, 4.61], "La19": [10.89, 8.59, 11.68], "La20": [8.29, 9.49, 8.28], "O21": [2.77, 7.09, 5.68], "O22": [8.95, 10.99, 6.29], "O23": [1.11, 5.15, 5.8], "O24": [4.07, 0.0, 7.26], "O25": [2.17, 2.31, 6.85], "O26": [2.13, 4.99, 2.81], "O27": [11.23, 2.18, 9.66], "O28": [1.05, 8.43, 1.99], "O29": [6.11, 4.75, 8.75], "O30": [0.45, 8.97, 9.79], "O31": [10.27, 4.05, 8.0], "O32": [6.45, 2.63, 1.75], "O33": [5.21, 0.39, 9.42], "O34": [1.73, 1.18, 9.04], "O35": [5.89, 10.26, 2.7], "O36": [4.79, 6.58, 1.01], "O37": [1.58, 9.41, 4.34], "O38": [9.56, 0.3, 8.83], "O39": [3.09, 4.09, 12.76], "O40": [-0.1, 6.92, 8.24], "O41": [9.83, 8.36, 1.66], "O42": [7.16, 8.4, 6.33], "O43": [2.78, 8.4, 11.36], "O44": [4.95, 7.71, 3.37], "O45": [5.21, 2.36, 7.78], "O46": [7.23, 3.42, 6.64], "O47": [10.95, 10.37, 3.06], "O48": [11.35, 2.41, 3.29], "O49": [6.78, 0.2, 7.2], "O50": [1.0, 4.36, 9.55], "O51": [6.89, 7.72, 9.32], "O52": [4.47, 0.16, -0.29], "O53": [9.88, 7.75, 9.54], "O54": [8.41, 6.4, 4.69], "O55": [9.17, 1.73, 11.07], "O56": [7.08, 7.73, 1.85], "O57": [10.85, 7.92, 4.13], "O58": [8.65, 9.45, 3.68], "O59": [6.31, 5.38, 2.65], "O60": [6.08, 6.04, 5.99], "O61": [8.91, 3.49, 2.67], "O62": [4.16, 2.32, 3.9], "O63": [11.52, 1.29, 6.61], "O64": [6.67, 1.3, 11.32], "O65": [3.29, 8.36, 8.47], "O66": [7.57, 3.89, 11.29], "O67": [4.69, 9.82, 4.89], "O68": [1.9, 2.44, 2.27], "O69": [10.53, 5.81, 0.51], "O70": [3.0, 5.49, 7.84], "O71": [7.98, 9.22, 11.2], "O72": [10.54, 4.64, 10.42], "O73": [7.57, 2.56, 9.08], "O74": [4.69, 2.82, 10.55], "O75": [8.45, 6.34, 7.27], "O76": [5.42, 8.64, 11.3], "O77": [10.81, 5.09, 3.42], "O78": [3.41, 9.66, 2.52], "O79": [0.43, 6.75, 11.61], "O80": [10.78, 11.03, 11.55], "O81": [7.37, 1.86, 4.06], "O82": [1.22, 10.73, 7.26], "O83": [10.42, 8.93, 7.3], "O84": [7.2, 6.57, 11.58], "O85": [9.87, 3.5, 5.2], "O86": [1.48, 11.13, 2.13], "O87": [0.69, 4.02, 0.8], "O88": [3.65, 4.54, 5.53], "O89": [8.69, 1.0, 1.83], "Si90": [10.1, 8.98, 3.14], "Si91": [1.76, 9.68, 2.75], "Si92": [4.15, 7.63, 11.54], "Si93": [7.51, 6.82, 5.98], "Si94": [6.5, 3.36, 8.05], "Si95": [2.63, 5.58, 6.24], "Si96": [6.91, 8.04, 10.94], "Si97": [-0.56, 5.61, 12.13], "Si98": [1.21, 1.16, 7.49], "Si99": [10.27, 0.93, 10.11], "Si100": [11.28, 3.74, 9.22], "Si101": [10.29, 3.56, 3.65], "Si102": [7.83, 2.18, 2.52], "Si103": [4.75, 9.32, 3.36], "Si104": [7.74, 2.42, 10.74], "Si105": [2.14, 3.92, 1.61], "Si106": [5.8, 6.87, 2.28], "Si107": [11.1, 8.06, 8.48], "Si108": [5.38, 0.68, 7.8], "Si109": [5.1, 1.28, 10.8], "S110": [4.22, 6.35, 10.51]}}, "gap_in_hse06_ev": 5.89, "gap_in_r2scan_ev": 4.62, "levels": [{"charges": "+2/+1", "above_valence_edge_in_hse06_ev": 2.49, "below_conduction_edge_in_hse06_ev": 3.41, "above_valence_edge_in_r2scan_ev": 1.45, "notes_on_hse06": ["Here a carrier lies mainly on the film's atoms beyond the defect's first neighbours at charge +1, in a trap that the film has anyway or that the defect made."]}, {"charges": "+1/0", "above_valence_edge_in_hse06_ev": 1.03, "below_conduction_edge_in_hse06_ev": 4.86, "above_valence_edge_in_r2scan_ev": 0.29, "notes_on_hse06": ["Here a carrier lies mainly on the film's atoms beyond the defect's first neighbours at charge +1, in a trap that the film has anyway or that the defect made."]}, {"charges": "0/−1", "above_valence_edge_in_hse06_ev": 5.37, "below_conduction_edge_in_hse06_ev": 0.52, "above_valence_edge_in_r2scan_ev": 4.52, "notes_on_hse06": ["Here a carrier lies mainly on the film's atoms beyond the defect's first neighbours at charge −1, in a trap that the film has anyway or that the defect made."]}, {"charges": "+2/0", "above_valence_edge_in_hse06_ev": 1.76, "below_conduction_edge_in_hse06_ev": 4.13, "above_valence_edge_in_r2scan_ev": 0.87}], "vertical_levels": [{"from_charge": "+2", "to_charge": "+1", "above_valence_edge_in_hse06_ev": 5.19, "below_conduction_edge_in_hse06_ev": 0.71}], "gained_by_the_glass_itself_in_hse06_ev": 0.04, "gained_by_the_glass_itself_in_r2scan_ev": 0.11, "states_in_hse06": [{"charge": "+2", "unpaired_electrons": 0, "carriers": "on or beside the defect", "lowest_of_the_charges_tried_at_fermi_levels": "below 1.76 eV", "formation_energy_in_r2scan_ev": 1.68, "correction_included_in_hse06_ev": 0.56, "bonds_of_the_added_S": "O at 1.64, Si at 2.16, La at 2.97, La at 3.38 Å", "new_bonds_between_anions": ["O65–S110 at 1.64 Å"], "unpaired_electrons_tried_in_either_method": [0, 2], "starts": {"HSE06": 1, "r²SCAN": 26}, "largest_force_ev_per_angstrom": 0.03, "relaxed_positions_of_atoms_that_moved_over_0.15_angstrom": {"La1": [0.97, 6.78, 3.17], "La2": [10.76, 5.95, 5.72], "La3": [8.82, 5.74, 9.5], "La4": [3.85, 1.37, 1.86], "La5": [2.65, 9.5, 6.04], "La6": [6.08, 4.25, 0.28], "La7": [6.93, 10.52, 5.13], "La9": [1.41, 6.59, 9.79], "La10": [2.41, 10.41, 10.31], "La13": [2.99, 3.38, 8.75], "La14": [9.22, 2.23, 7.18], "La15": [5.37, 6.66, 7.57], "La16": [2.01, 3.33, 4.55], "La17": [10.65, 10.89, 5.47], "La19": [10.5, 8.62, 11.61], "O21": [3.38, 7.31, 6.38], "O22": [8.63, 11.25, 6.51], "O23": [1.3, 5.86, 5.45], "O24": [3.7, -0.71, 7.69], "O25": [1.89, 2.7, 6.77], "O26": [2.59, 5.07, 2.93], "O27": [11.45, 1.78, 10.21], "O28": [1.02, 8.68, 1.48], "O29": [5.4, 4.31, 8.19], "O31": [10.17, 3.8, 8.97], "O32": [6.65, 2.65, 1.73], "O33": [5.04, 0.21, 9.57], "O34": [1.79, 1.16, 8.78], "O37": [1.78, 8.94, 3.93], "O39": [3.43, 4.06, 12.9], "O40": [-0.16, 7.13, 8.13], "O42": [7.24, 8.14, 6.37], "O45": [4.88, 1.8, 7.62], "O46": [6.97, 2.96, 6.47], "O47": [11.13, 10.29, 3.11], "O48": [11.27, 2.15, 3.57], "O49": [6.3, -0.45, 7.21], "O50": [0.98, 4.18, 10.02], "O51": [6.94, 7.55, 9.34], "O52": [4.23, 0.31, -0.31], "O53": [9.78, 8.06, 9.29], "O54": [8.7, 6.49, 4.6], "O55": [8.97, 1.82, 10.9], "O57": [10.95, 7.71, 3.91], "O58": [8.87, 9.55, 3.98], "O60": [6.43, 5.77, 5.72], "O61": [8.97, 3.41, 2.86], "O62": [3.98, 2.42, 3.87], "O63": [11.36, 1.4, 6.81], "O65": [3.76, 7.38, 9.21], "O66": [7.46, 3.95, 10.91], "O67": [4.45, 10.02, 4.72], "O68": [1.67, 2.85, 1.97], "O69": [11.04, 5.96, 0.99], "O70": [2.37, 5.46, 7.89], "O72": [10.91, 3.91, 11.54], "O73": [7.19, 2.3, 8.92], "O75": [8.66, 6.06, 7.17], "O76": [5.49, 8.55, 11.39], "O77": [11.03, 4.85, 3.44], "O78": [3.51, 9.64, 2.2], "O79": [-0.72, 6.46, 10.96], "O80": [10.25, 10.92, 11.91], "O81": [7.32, 1.65, 3.97], "O82": [1.15, 11.23, 6.6], "O83": [10.51, 9.23, 7.13], "O84": [7.48, 6.58, 11.68], "O85": [9.96, 3.63, 5.4], "O86": [1.59, 11.24, 2.31], "O87": [1.57, 5.24, 0.6], "O88": [3.67, 4.73, 5.71], "O89": [8.86, 0.98, 1.8], "Si91": [1.86, 9.65, 2.47], "Si92": [4.15, 7.73, 11.75], "Si93": [7.77, 6.66, 5.9], "Si94": [6.1, 2.92, 7.81], "Si95": [2.67, 5.84, 6.33], "Si97": [-0.46, 5.62, 12.31], "Si98": [1.13, 1.36, 7.3], "Si99": [10.11, 0.83, 10.3], "Si100": [11.37, 3.39, 9.98], "Si101": [10.32, 3.45, 3.84], "Si102": [7.95, 2.09, 2.55], "Si104": [7.53, 2.41, 10.54], "Si105": [2.47, 4.21, 1.57], "Si107": [11.08, 8.33, 8.32], "Si108": [5.03, 0.17, 7.92], "S110": [4.15, 6.18, 10.25]}}, {"charge": "+1", "unpaired_electrons": 1, "carriers": "some trapped elsewhere in the film", "formation_energy_in_r2scan_ev": 3.13, "correction_included_in_hse06_ev": 0.14, "bonds_of_the_added_S": "Si at 2.09, La at 2.81, La at 2.89, La at 2.91, La at 3.19 Å", "atoms_with_most_spin": [{"atom": "O65", "spin": 0.81, "from_the_added_atom_angstrom": 3.3, "bonds": "La at 2.54, La at 2.61, La at 2.71, La at 2.78 Å"}, {"atom": "O24", "spin": 0.16, "from_the_added_atom_angstrom": 5.3, "bonds": "Si at 1.60, La at 2.34, La at 2.52 Å"}], "other_minima": [{"uncorrected_energy_over_this_in_hse06_ev": 0.59, "unpaired_electrons": 1, "carriers": "on or beside the defect"}], "unpaired_electrons_tried_in_either_method": [1], "starts": {"HSE06": 2, "r²SCAN": 22}, "largest_force_ev_per_angstrom": 0.021, "relaxed_positions_of_atoms_that_moved_over_0.15_angstrom": {"La1": [0.98, 6.74, 3.2], "La2": [10.69, 5.95, 5.73], "La3": [8.81, 5.78, 9.52], "La5": [2.62, 9.41, 6.16], "La6": [6.06, 4.22, 0.36], "La7": [6.94, 10.5, 5.14], "La8": [8.95, 6.17, 2.34], "La9": [1.54, 6.71, 9.75], "La10": [2.51, 10.33, 10.16], "La13": [3.07, 3.45, 8.78], "La14": [9.25, 2.24, 7.18], "La15": [5.18, 6.81, 7.68], "La17": [10.68, 10.91, 5.47], "La19": [10.54, 8.65, 11.6], "O21": [3.45, 7.22, 6.01], "O22": [8.68, 11.27, 6.5], "O23": [1.26, 5.74, 5.49], "O24": [3.76, -0.41, 7.51], "O25": [1.88, 2.78, 6.85], "O26": [2.57, 4.98, 3.0], "O27": [11.49, 1.88, 10.1], "O28": [1.01, 8.66, 1.55], "O29": [5.46, 4.43, 8.25], "O31": [10.19, 3.9, 8.9], "O32": [6.57, 2.52, 1.77], "O33": [5.11, 0.24, 9.51], "O34": [1.83, 1.17, 8.8], "O37": [1.7, 8.92, 4.02], "O39": [3.44, 3.98, 12.99], "O40": [-0.1, 7.17, 8.1], "O41": [9.69, 8.52, 1.68], "O42": [7.24, 8.22, 6.39], "O45": [4.98, 1.96, 7.62], "O46": [7.04, 3.11, 6.5], "O47": [11.13, 10.28, 3.12], "O48": [11.24, 2.15, 3.56], "O49": [6.4, -0.31, 7.18], "O50": [1.02, 4.29, 9.93], "O53": [9.79, 8.06, 9.28], "O54": [8.59, 6.46, 4.65], "O55": [9.05, 1.86, 10.93], "O57": [10.85, 7.64, 3.81], "O58": [8.86, 9.55, 3.98], "O60": [6.32, 5.86, 5.88], "O61": [8.92, 3.39, 2.84], "O62": [4.02, 2.34, 3.88], "O63": [11.39, 1.42, 6.84], "O65": [3.25, 8.53, 8.53], "O66": [7.5, 3.97, 11.02], "O67": [4.45, 9.92, 4.82], "O68": [1.63, 2.81, 1.98], "O69": [11.08, 5.98, 0.98], "O70": [2.65, 5.64, 7.84], "O72": [10.95, 4.0, 11.45], "O73": [7.28, 2.43, 8.95], "O75": [8.67, 6.12, 7.19], "O76": [5.5, 8.53, 11.36], "O77": [10.95, 4.87, 3.42], "O78": [3.47, 9.61, 2.3], "O79": [-0.57, 6.56, 10.95], "O80": [10.41, 10.97, 11.84], "O81": [7.34, 1.65, 4.04], "O82": [1.18, 11.32, 6.57], "O83": [10.54, 9.25, 7.13], "O84": [7.63, 6.68, 11.63], "O85": [9.95, 3.64, 5.39], "O86": [1.59, 11.23, 2.38], "O87": [1.63, 5.23, 0.66], "Si91": [1.82, 9.64, 2.56], "Si93": [7.69, 6.69, 5.97], "Si94": [6.19, 3.08, 7.85], "Si95": [2.72, 5.8, 6.21], "Si97": [-0.38, 5.69, 12.29], "Si98": [1.16, 1.4, 7.33], "Si99": [10.19, 0.89, 10.26], "Si100": [11.41, 3.5, 9.9], "Si101": [10.28, 3.45, 3.82], "Si102": [7.9, 2.05, 2.59], "Si104": [7.6, 2.45, 10.58], "Si105": [2.47, 4.15, 1.62], "Si107": [11.1, 8.34, 8.32], "Si108": [5.13, 0.33, 7.86], "S110": [4.27, 5.97, 10.32]}}, {"charge": "0", "unpaired_electrons": 0, "lowest_of_the_charges_tried_at_fermi_levels": "above 1.76 eV and below 5.37 eV", "formation_energy_in_r2scan_ev": 3.42, "bonds_of_the_added_S": "Si at 2.10, La at 2.80, La at 2.86, La at 2.92, La at 3.24 Å", "unpaired_electrons_tried_in_either_method": [0], "starts": {"HSE06": 1, "r²SCAN": 16}, "largest_force_ev_per_angstrom": 0.014, "relaxed_positions_of_atoms_that_moved_over_0.15_angstrom": {"La1": [1.0, 6.7, 3.25], "La2": [10.61, 5.95, 5.74], "La5": [2.73, 9.41, 6.28], "La6": [6.06, 4.21, 0.36], "La8": [8.98, 6.18, 2.31], "La9": [1.65, 6.85, 9.56], "La13": [2.92, 3.36, 8.94], "La14": [9.29, 2.21, 7.15], "La15": [5.09, 6.92, 7.74], "La17": [10.72, 10.82, 5.49], "La19": [10.65, 8.67, 11.56], "La20": [8.23, 9.63, 8.29], "O21": [3.43, 7.15, 5.98], "O22": [8.74, 11.26, 6.46], "O23": [1.28, 5.61, 5.54], "O24": [3.85, 0.01, 7.28], "O25": [1.99, 2.65, 6.88], "O26": [2.58, 4.92, 3.05], "O27": [11.44, 2.04, 9.96], "O28": [1.02, 8.64, 1.67], "O29": [6.22, 4.76, 8.54], "O30": [0.38, 9.15, 9.67], "O31": [10.12, 4.04, 8.78], "O32": [6.58, 2.49, 1.77], "O34": [1.77, 1.15, 8.88], "O37": [1.71, 8.89, 4.14], "O39": [3.44, 3.94, 13.03], "O40": [-0.15, 7.16, 8.04], "O41": [9.7, 8.55, 1.63], "O46": [7.17, 3.23, 6.56], "O47": [11.13, 10.26, 3.13], "O48": [11.26, 2.16, 3.56], "O49": [6.52, 0.02, 7.18], "O50": [0.97, 4.39, 9.82], "O53": [9.75, 8.0, 9.3], "O54": [8.5, 6.49, 4.6], "O57": [10.8, 7.62, 3.77], "O58": [8.84, 9.53, 3.94], "O60": [6.23, 5.92, 5.88], "O61": [8.95, 3.39, 2.81], "O63": [11.43, 1.43, 6.79], "O65": [3.13, 8.46, 8.48], "O67": [4.54, 9.86, 4.88], "O68": [1.64, 2.74, 2.0], "O69": [11.08, 6.04, 0.94], "O70": [2.83, 5.48, 7.82], "O72": [10.89, 4.2, 11.3], "O73": [7.46, 2.46, 9.02], "O75": [8.63, 6.24, 7.13], "O77": [10.94, 4.89, 3.39], "O78": [3.47, 9.58, 2.39], "O79": [-0.25, 6.81, 11.02], "O80": [10.68, 11.03, 11.76], "O82": [1.14, 11.15, 6.71], "O83": [10.4, 9.18, 7.12], "O84": [7.47, 6.66, 11.56], "O85": [9.95, 3.65, 5.36], "O86": [1.62, 11.21, 2.53], "O87": [1.63, 5.17, 0.75], "O89": [8.82, 0.92, 1.87], "Si95": [2.77, 5.7, 6.19], "Si97": [-0.31, 5.8, 12.25], "Si98": [1.19, 1.33, 7.37], "Si100": [11.33, 3.66, 9.78], "Si101": [10.3, 3.45, 3.8], "Si102": [7.92, 2.06, 2.59], "Si105": [2.48, 4.1, 1.66], "Si107": [11.04, 8.3, 8.31], "Si108": [5.2, 0.65, 7.8], "S110": [4.24, 5.96, 10.36]}}, {"charge": "−1", "unpaired_electrons": 1, "carriers": "some trapped elsewhere in the film", "lowest_of_the_charges_tried_at_fermi_levels": "above 5.37 eV", "formation_energy_in_r2scan_ev": 7.94, "correction_included_in_hse06_ev": 0.08, "bonds_of_the_added_S": "Si at 2.11, La at 2.81, La at 2.83, La at 2.94, La at 3.27 Å", "atoms_with_most_spin": [{"atom": "La16", "spin": 0.22, "from_the_added_atom_angstrom": 6.9, "bonds": "O at 2.31, O at 2.35, O at 2.39, O at 2.50, O at 2.63, O at 2.83, O at 2.83 Å"}, {"atom": "La17", "spin": 0.13, "from_the_added_atom_angstrom": 8.3, "bonds": "O at 2.25, O at 2.35, O at 2.40, O at 2.42, O at 2.48, O at 3.18 Å"}, {"atom": "La5", "spin": 0.11, "from_the_added_atom_angstrom": 5.6, "bonds": "O at 2.32, O at 2.38, O at 2.40, O at 2.42, O at 2.42, O at 2.45 Å"}], "other_minima": [{"uncorrected_energy_over_this_in_hse06_ev": 0.36, "unpaired_electrons": 1}, {"uncorrected_energy_over_this_in_hse06_ev": 0.92, "unpaired_electrons": 1}], "unpaired_electrons_tried_in_either_method": [1], "starts": {"HSE06": 3, "r²SCAN": 19}, "largest_force_ev_per_angstrom": 0.018, "relaxed_positions_of_atoms_that_moved_over_0.15_angstrom": {"La1": [0.86, 6.63, 3.4], "La4": [3.94, 1.1, 2.0], "La5": [2.74, 9.49, 6.2], "La6": [5.91, 4.14, 0.38], "La9": [1.72, 6.88, 9.52], "La10": [2.55, 10.27, 9.74], "La12": [11.65, 0.92, 1.44], "La13": [2.99, 3.4, 8.94], "La15": [5.05, 6.98, 7.68], "La17": [10.96, 10.65, 5.62], "La19": [10.82, 8.67, 11.56], "O21": [3.32, 7.18, 5.9], "O22": [8.88, 11.12, 6.35], "O23": [1.22, 5.5, 5.61], "O25": [2.15, 2.45, 6.92], "O26": [2.26, 4.87, 2.79], "O28": [1.07, 8.36, 1.71], "O29": [6.17, 4.79, 8.55], "O31": [10.21, 4.17, 8.08], "O32": [6.49, 2.43, 1.78], "O33": [5.04, 0.38, 9.45], "O34": [1.75, 1.34, 9.11], "O37": [1.63, 8.87, 4.15], "O39": [3.25, 3.85, 12.88], "O40": [-0.15, 7.05, 8.09], "O41": [9.77, 8.62, 1.52], "O44": [5.12, 7.63, 3.5], "O46": [7.19, 3.27, 6.57], "O47": [11.07, 10.23, 3.23], "O48": [11.26, 2.23, 3.39], "O52": [4.53, 0.21, -0.15], "O57": [10.68, 7.59, 3.71], "O60": [6.18, 5.96, 5.89], "O63": [11.52, 1.43, 6.7], "O65": [3.15, 8.47, 8.39], "O69": [10.9, 5.86, 0.81], "O71": [7.96, 9.32, 11.05], "O77": [10.81, 4.91, 3.45], "O78": [3.5, 9.43, 2.45], "O79": [0.34, 6.88, 11.42], "O82": [1.15, 10.8, 7.49], "O83": [10.35, 9.05, 7.23], "O84": [7.45, 6.66, 11.52], "O86": [1.57, 10.94, 2.19], "O87": [0.97, 4.14, 0.62], "Si91": [1.85, 9.44, 2.64], "Si95": [2.75, 5.7, 6.15], "Si101": [10.23, 3.41, 3.7], "Si102": [7.86, 2.03, 2.56], "Si105": [2.26, 3.8, 1.59], "Si107": [11.02, 8.16, 8.38], "S110": [4.29, 6.04, 10.36]}}]}